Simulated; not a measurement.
{"formula": "YCo2In", "space_group": "Pmma", "property": "relaxed structure and formation energy", "method": {"name": "r²SCAN", "program": "dft", "known_error": "On magnetic metals in our tests, it missed measured formation enthalpies by 0.08 eV per atom and volumes by 2% on average."}, "notes": ["A learned potential took the relaxation's first steps, and DFT finished it. No distortion of lower symmetry was looked for, except any that an order of spins or orbitals brings, so the crystal may be unstable against one.", "The hull is built from a list of measured and predicted phases of these elements, in the same method. Most of those were relaxed by a learned potential and then loosely by DFT, which in a few left the potential's cell as it was.", "In our tests the cohesive energies of 22 transition metals missed by 0.4 eV per atom on average, and a compound carries its elements' errors in proportion.", "The states at the Fermi level are averaged over about 0.1 eV.", "A label such as Co1 counts that element's sites, in the structure's order.", "Our list of phases has no other structure of this formula, so none was compared.", "r²SCAN puts the magnetic metals Cr, Fe and Co too low in energy beside many of their compounds, so one that has been made can seem unstable, most of all where that element is among its competing phases. In our tests, the formation energies of CoSb, Co₂P, Zr₂Co, HfCo₂, FeGe, FeSi and Cr₃Si lay about 0.1 to 0.2 eV per atom above measured ones, but those of Pt's alloys with Cr or Fe (CrPt₃, FePt, FePt₃ and Fe₃Pt) lay about as far below.", "r²SCAN can give a metal moments that are too large, or that the real one lacks, and can choose the wrong order."], "caution": "Some of these results are doubtful; see the notes after them.", "values": {"formation_energy_eV_per_atom": -0.292, "energy_above_hull_meV_per_atom": 21, "cohesive_energy_eV_per_atom": 4.29, "band_gap_eV": 0.0, "states_at_fermi_level_per_eV_per_atom": 0.55, "unenhanced_sommerfeld_coefficient_mJ_per_K2_per_mol_of_atoms": 1.3, "density_g_per_cm3": 7.35, "volume_Å3_per_atom": 18.16, "magnetic_order": "antiferromagnetic", "kind_of_order_is_decided_in_this_method": false, "net_moment_μB_per_formula_unit": 0.0, "dimensions_of_bonding": 3, "is_polar": false, "nearest_neighbours_Å": {"Co–Co": 2.43, "Y–Co": 2.73, "Co–In": 2.8}, "neighbours": {"Y": "7 Co (1 at 2.73, 2 at 2.92 and 4 at 3.17 Å) and 6 In (4 at 3.22 and 2 at 3.29 Å)", "Co1": "6 Co (4 at 2.43 and 2 at 2.49 Å), 2 In at 2.84 Å and 4 Y at 3.17 Å [icosahedron]", "Co2": "6 Co (4 at 2.43 and 2 at 2.76 Å), 3 Y (1 at 2.73 and 2 at 2.92 Å) and 2 In at 2.80 Å", "In": "4 Co (2 at 2.80 and 2 at 2.84 Å), 6 Y (4 at 3.22 and 2 at 3.29 Å) and 2 In at 3.31 Å"}, "shortest_distances_of_other_pairs_Å": {"Y–Y": 3.93}, "lowest_mixture_of_other_formulas": [{"formula": "Y2Co17", "space_group": "R-3m", "share_of_atoms": 0.559, "formation_energy_eV_per_atom": -0.07, "structure_is_from": "the Materials Project"}, {"formula": "Y3In5", "space_group": "Pnma", "share_of_atoms": 0.235, "formation_energy_eV_per_atom": -0.621, "structure_is_from": "the Materials Project"}, {"formula": "YIn", "space_group": "Cmcm", "share_of_atoms": 0.206, "formation_energy_eV_per_atom": -0.621, "structure_is_by_analogy": true}], "energy_above_that_mixture_meV_per_atom": 21}, "structure": {"cell": {"a": 4.981, "b": 4.001, "c": 7.289}, "sites": [["Y", "2e", 0.25, 0, 0.2918], ["Co", "2b", 0, 0.5, 0], ["Co", "2e", 0.25, 0, 0.9178], ["In", "2f", 0.25, 0.5, 0.6495]], "relaxed_in": "r²SCAN", "before_relaxation": {"source": "a calculated one from the Materials Project", "space_group": "Pmma", "cell": {"a": 4.989, "b": 4.003, "c": 7.121}, "sites": [["Y", "2e", 0.25, 0, 0.2808], ["Co", "2b", 0, 0.5, 0], ["Co", "2e", 0.25, 0, 0.9081], ["In", "2f", 0.25, 0.5, 0.6514]]}}, "notes_on_the_results": {"notes": ["The formation energy is relative to hcp Y (ferromagnetic in r²SCAN, unlike the real metal; the moments lower it by about 40 meV per atom), ferromagnetic fcc Co (lower in r²SCAN than its usual form) and tetragonal In.", "The YIn in the mixture lies 17 meV per atom below a measured form, which is in space group Pm-3m (COD 1539397).", "The relaxed crystal is itself among the listed phases, one from the Materials Project, and the Materials Project or the COD lists a sample in its space group.", "The magnetic order is undecided, since the lowest states are too close to rank with confidence."]}, "run_times": {"relaxation_and_ground_state": ["r²SCAN single point, 8 runs (8 atoms): from 14 s (320 k-points, light settings) to 6.5 min (320 k-points, spin-polarised, light settings) on 4 vCPUs (AMD EPYC), summing to 11 min.", "r²SCAN single point, 20 runs (spin-polarised): from 13 s (16 atoms, 160 k-points, light settings) to 3.0 min (16 atoms, 320 k-points) on 16 vCPUs, summing to 16 min.", "r²SCAN relaxation, 3 runs (spin-polarised): from 70 s (8 atoms, 280 k-points, 7 steps) to 2.0 min (16 atoms, 144 k-points, 7 steps) on 16 vCPUs (AMD EPYC), summing to 5.0 min.", "r²SCAN single point with band energies (16 atoms, 288 k-points, bands at 164 k-points, spin-polarised): 72 s on 16 vCPUs (AMD EPYC).", "Together these used 6.7 vCPU-hours."]}}